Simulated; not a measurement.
{"formula": "Zr4NbPd3", "space_group": "P4/mmm", "property": "plasma frequency and Fermi velocity", "method": {"name": "r²SCAN", "program": "The DFT code and BoltzTraP2 26.3.1", "known_error": "In our tests on 28 metals, its plasma frequencies missed the measured ones by 13% in the median and were mostly too high, most of all in the magnets Fe and FeSn, at 1.7 and 2.6 times the measured."}, "notes": ["BoltzTraP2 interpolated the bands from 15950 irreducible k-points. The sums over the Fermi surface are at 300 K, without spin–orbit coupling, averaged over magnetic domains. The plasma frequency is Drude's, unscreened. All electrons are taken to have one mean free path λ, which isn't calculated. Correlations that make electrons heavier are left out.", "These are the figures of the magnetic order that is given, and can change much with that order."], "caution": "The crystal's structure or ground state is in some doubt; see the notes after the results.", "structure": {"cell": {"a": 3.439, "c": 12.82}, "sites": [["Zr", "2g", 0, 0, 0.1289], ["Zr", "2g", 0, 0, 0.3802], ["Nb", "1c", 0.5, 0.5, 0], ["Pd", "1d", 0.5, 0.5, 0.5], ["Pd", "2h", 0.5, 0.5, 0.2611]], "relaxed_in": "r²SCAN", "starting_structure": "a calculated one from the Alexandria database"}, "values": {"plasma_frequency_eV": 3.88, "rms_fermi_velocity_1e5_m_per_s": 3.44, "resistivity_times_mean_free_path_1e-16_ohm_m2": 12.1, "lowest_plasma_frequency_eV": 3.24, "highest_plasma_frequency_eV": 4.17, "resistivity_times_mean_free_path_along_best_axis_1e-16_ohm_m2": 10.3, "resistivity_times_mean_free_path_along_worst_axis_1e-16_ohm_m2": 18.4}, "ground_state": {"method": "r²SCAN", "program": "dft", "energy_above_hull_meV_per_atom": 91, "magnetic_order": "antiferromagnetic"}, "notes_on_the_results": {"notes": ["The plasma frequency is 4.17 eV in the ab plane and 3.24 along c, with a root mean square of 3.88. On their own k-mesh, these sums have 0.93 states per eV and atom at the Fermi level.", "The resistivity times λ is 10.3 × 10⁻¹⁶ Ω m² in the ab plane and 18.4 along c, with a harmonic mean of 12.1.", "The remaining notes are on the crystal's structure and ground state.", "DFT often gives a metal weak moments that the real one lacks, so this one's may not be real."]}, "run_times": {"this_property": ["r²SCAN single point with band energies, 78 runs (16 atoms, 288 k-points, spin-polarised): from 34 s (bands at 60 k-points) to 3.5 min (bands at 362 k-points) on 16 vCPUs, summing to 2.5 h.", "BoltzTraP2, band interpolation and Boltzmann transport, 5 runs (16 atoms, 32 bands): from 6 s (340 irreducible k-points) to 49 s (2,170 irreducible k-points) on 4 vCPUs (AMD EPYC), summing to 79 s.", "BoltzTraP2, band interpolation and Boltzmann transport, 2 runs (16 atoms, 32 bands): 2.1 min (5,778 irreducible k-points) and 17 min (15,950 irreducible k-points) on 32 vCPUs (Intel Xeon).", "Together these used 50 vCPU-hours."]}}